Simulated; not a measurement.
{"film": "amorphous In–Ga–Zn oxide (In:Ga:Zn = 5:1:6)", "defect": "one H in an oxygen vacancy", "series": "Single H atoms in oxygen vacancies in amorphous In–Ga–Zn oxide (In:Ga:Zn = 5:1:6), from site to site", "method": "Plane-wave PAW DFT in our DFT code, at the one k-point (¼, ¼, ¼) and at the film's own fixed lattice. r²SCAN found the structures, with the middle of a smooth cutoff at 330 eV in the searches and then at 540 eV. HSE06, DD-PBE0 and HISS are single points at those structures, at 510 eV. DD-PBE0 has 1/ε∞ = 0.256 of exact exchange, by the film's calculated ε∞, and HISS is a double range-separated hybrid. An even number of electrons was relaxed without spin, and then tested for a lower magnetic state in r²SCAN, but in the hybrids only at saddles with a narrow gap. \"HSE06, relaxed\" is no single point, but has each structure converged again in HSE06. At each charge DFT relaxed starting structures about the site, and for a full shell that stayed there a learned potential proposed more. The lowest form at the site was taken, which needn't be the lowest in the cell. Where hops were searched, it then settled, step by step, into any lower minimum that it reaches with its electrons kept, either over less than 0.2 eV or, if that minimum is no hop away, by a way no higher than its lowest hop. Values are for the settled form unless they say otherwise. Only forms with the H on metal were searched, and a hydroxyl beside trapped electrons may lie lower. Further electrons count as the defect's if a metal within 4.2 Å of the H has a good share of them, so their trap may be a new bond beside it. Some starts at −1 moved metals or an O by 1 to 3 Å to make room for one, and how fast such a form arises is unknown. The learned potential followed up only the first round of those starts, and only where that gave a new or lower form. A formation energy has the Fermi level at the conduction edge, counts O from ½O₂ and H from ½H₂ at rest, and has Kumagai and Oba's correction for a charge's images. A level (q/q′) is the Fermi level at which those charges tie. Levels are counted from the same method's conduction edge in the perfect cell, with its atoms at rest, so a negative one is in the gap and a positive one in the band. That edge is at Γ, from a 2×2×2 mesh. Electrons that spread over more than a quarter of the atoms are the band's, and give no value. Atoms' shares and charges, lengths and harmonic wavenumbers are r²SCAN's. A free energy adds the ideal gas and three modes for each atom that comes or goes, and no other change in the film's vibrations or edges. To see whether the glass itself had relaxed, each full shell's form was undone, with any missing O put back in the best of up to 25 holes. A form one hop away wasn't, and may include such a gain. It's the end of one of the lowest few hops, and others may end lower. In, Ga and Zn count as bonded to O within 2.65, 2.35 and 2.5 Å, and to H within 2.45, 2.2 and 2.25. A bond to O is broken or made if it passes that by 0.15 Å on both sides. Coordinates are in Å from the O, the vacant site, the H or the middle of two H.", "film's_making": "The film is modelled by 7 cubic, periodic and stoichiometric cells of 162 atoms, with no surface and no hydrogen of their own. A learned potential cooled each from a melt, at 10 K/ps from 1,900 to 700 K, at no pressure. 1 more of this film's cells was dropped for beginning to crystallise. r²SCAN relaxed the cells to zero pressure, though a cube keeps a shear stress of about 1 GPa, and aged them: it put a vacancy (neutral, and +2) or a proton at each O, or a hydride beside each metal atom, relaxed, undid that and relaxed again, and kept any form that was over 0.04 eV lower with no O–O or metal–metal bond. A wider search can still find lower ones. A sputtered or ALD film isn't made so, and its structure may differ.", "known_errors": "At 34 sites r²SCAN's search was repeated with twice the effort and another seed. Of their 60 forms, 49 kept their energy within 0.05 eV. Seven came out lower, by up to 0.4 eV (about 30% of r²SCAN's gap), and four higher, by up to 0.75. Forms in five compositions were relaxed again in cells eight times as large, in r²SCAN at the lower cutoff and with no new search. Some bare vacancies then gave their electrons to the band, and fell by 0.4 to 1.5 eV (30% of r²SCAN's gap or more), so the small cell can hold forms that a film wouldn't. They were all three neutral ones whose filled level lay within 0.3 eV of the conduction edge, three of 13 from there to 0.7, and seven of nine at +1 within 0.6, but none of 13 deeper forms. With electrons kept at the defect, 39 levels moved by 0.05 eV (root mean square; 4% of that gap), and 81 formation energies by 0.06, but 20 others, in which more than five atoms move over 0.5 Å, by 0.18 (15%). At the same structures, 16 r²SCAN levels differed in VASP by 0.04 eV, and 40 formation energies by 0.07 (root mean squares; 3 and 5% of the gap). From each method's conduction edge, 29 levels lay on average 0.57 eV higher in r²SCAN than in the RPA with G₀W₀'s edge, and 0.40 higher in HSE06 (19 and 14% of G₀W₀'s gap). DD-PBE0's and HISS's differed from the RPA's by 2 and 5% of it (root mean squares), though their gaps are 17% wider. Those tests were made before starts that rearrange the film were added at −1. With about twice the starts, that form's energy then stayed within 0.05 eV at 11 of 16 sites, fell at two, by up to 0.7 eV (about half of r²SCAN's gap), and rose at three, by up to 0.5. In cells eight times as large, 20 forms with two electrons trapped beside one H were relaxed again too. Five of the nine whose filled level lay over r²SCAN's conduction edge or within 0.3 eV of it gave them to the band, but none of 11 deeper ones. With their electrons kept, their levels moved by 0.05 eV (root mean square; 3% of r²SCAN's gap). ", "lab_check": "We found no measured thermodynamic level or formation energy of this defect in an amorphous film, so those and their trends with composition are unchecked. In crystalline ZnO, r²SCAN makes H on an O site a shallow donor, as is observed. Five of hydrogen's harmonic wavenumbers in crystalline ZnO and In₂O₃ were 5.3% from measured ones in r²SCAN (root mean square, with the stretches' anharmonicity taken out), which just misses our bar of 5%. This defect's two were 8% low and 5% high. HSE06's gap of amorphous InGaZnO₄ is 21% under measured ones, and DD-PBE0's and HISS's are 8 to 9% over.", "cell": {"atoms": "In30 Ga6 Zn36 O90", "side_Å": 12.66, "film's_density_g/cm³": 6.14}, "site": "cell 1, site 137 (InZn3), an O that was chosen at random, apart from its cell's others", "that_O_in_the_perfect_film": {"its_metals_(and_how_many_O_each_has)": "Zn at 1.94 Å (5 O), Zn at 1.97 Å (4 O), Zn at 2.03 Å (5 O), In at 2.10 Å (6 O)", "Bader_charge_e": -1.29, "electron's_potential_energy_over_the_mean_at_O_eV": 0.37, "atoms_within_3.5_Å_xyz": "O 0.00 0.00 0.00; Zn 1.28 1.14 0.91; Zn 1.27 -1.50 0.12; Zn -1.57 0.24 1.27; In -0.51 0.81 -1.87; O 2.02 -0.51 1.74; O -2.44 0.83 -0.87; O -0.56 -1.29 -2.43; O -0.31 1.04 2.60; O 0.21 -3.18 0.16; O 2.45 -1.53 -1.46; O 0.38 2.76 -1.70; O 2.85 1.54 -0.47; O -2.73 -1.35 1.30; O 1.10 3.02 1.33"}, "cell's_gap_eV": {"r²SCAN": 1.02, "HSE06": 2.11, "DD-PBE0": 2.85, "HISS": 3.02, "HSE06, relaxed": 2.17}, "calculated_static_permittivity_in_the_correction": 13.6, "charges": [{"charge": "+1", "starting_structures": "27", "hydrogen_is": "H on metal", "hydrogen": [{"nearest_O_Å": 2.604, "its_metals": "Zn at 1.64 Å (4 O), In at 1.93 Å (5 O)", "Bader_charge_e": -0.46}], "from_the_chosen_site_Å": 0.41, "film's_change": {"furthest_move": "Zn by 0.48 Å", "bonds_made": "1 Zn–O"}, "atoms_within_3.5_Å_xyz": "H 0.00 0.00 0.00; Zn 0.93 0.97 0.95; In -0.76 0.71 -1.62; Zn 1.32 -1.90 0.50; O 1.62 -0.58 1.95; O -2.56 0.61 -0.38; O -0.87 -1.40 -2.10; Zn -2.16 0.16 1.66; O 2.55 1.41 -0.27; O -0.71 0.87 2.72; O 2.19 -1.66 -1.21; O 0.08 2.66 -1.50; O 1.01 0.50 -2.96; O 0.77 2.82 1.50; O -0.10 -3.28 0.39; Zn 1.05 -1.47 -2.86", "H's_wavenumbers_cm⁻¹": [1617, 945, 580], "formation_energy_eV": {"r²SCAN": 2.35, "HSE06": 2.33, "DD-PBE0": 2.67, "HISS": 2.93, "HSE06, relaxed": 2.38}, "of_which_the_images'_correction_in_r²SCAN_eV": 0.1, "a_lower_form_one_hop_away": {"hop": "from H on metal to a hydroxyl", "barrier_in_r²SCAN_eV": 1.1, "formation_energy_eV": {"r²SCAN": 2.17, "HSE06": 2.12, "DD-PBE0": 2.47, "HISS": 2.87, "HSE06, relaxed": 2.15}}, "to_add_for_a_free_energy_eV": {"for its O, against 0.2 bar of O₂": {"100 °C": -0.4}, "for its H, against 0.05 bar of H₂": {"100 °C": 0.31}, "note": "Those two gases can't be in equilibrium together. In H₂, water sets a far lower potential for O, which wasn't calculated."}}, {"charge": "0", "starting_structures": "3, of which 1 gave electrons to the conduction band", "hydrogen_is": "H on metal", "hydrogen": [{"nearest_O_Å": 2.438, "its_metals": "Zn at 1.65 Å (3 O), In at 1.88 Å (5 O)", "Bader_charge_e": -0.45}], "trapped_electrons": {"of_the_highest_filled_level": "Zn with 3 O has 18% (and gains 0.28 e), Zn with 3 O has 12% (and gains 0.29 e)", "closest_of_those_metals": "Zn–Zn at 2.80 Å, against 3.00 in the perfect film"}, "from_the_chosen_site_Å": 0.73, "film's_change": {"furthest_move": "O by 2.23 Å", "move_over_0.5_Å": "1 O", "bonds_broken": "2 Zn–O", "bonds_made": "1 In–O and 2 Zn–O"}, "trapped_electrons'_Kohn–Sham_level_eV": {"r²SCAN": 0.26, "HSE06": -0.09, "DD-PBE0": -0.75, "HISS": -0.5, "HSE06, relaxed": -0.31}, "formation_energy_eV": {"r²SCAN": 4.81, "HSE06": 4.7, "DD-PBE0": 4.74, "HISS": 5.12, "HSE06, relaxed": 4.7}}, {"charge": "−1", "starting_structures": "73, of which 58 gave electrons to the conduction band and 1 trapped their charge elsewhere in the film", "hydrogen_is": "H on metal", "hydrogen": [{"nearest_O_Å": 2.459, "its_metals": "Zn at 1.67 Å (3 O), In at 1.84 Å (5 O)", "Bader_charge_e": -0.46}], "trapped_electrons": {"of_the_highest_filled_level": "Zn with 3 O has 20% (and gains 0.55 e), Zn with 3 O has 14% (and gains 0.46 e)", "closest_of_those_metals": "Zn–Zn at 2.46 Å, against 3.00 in the perfect film"}, "from_the_chosen_site_Å": 0.77, "film's_change": {"furthest_move": "O by 2.28 Å", "move_over_0.5_Å": "1 O", "bonds_broken": "2 Zn–O", "bonds_made": "1 In–O and 2 Zn–O"}, "atoms_within_3.5_Å_xyz": "H 0.00 0.00 0.00; Zn 0.81 0.64 1.31; In -0.96 0.43 -1.51; Zn 0.67 -2.20 0.39; O -0.69 -1.68 1.66; O 2.33 1.24 -0.25; O -2.77 0.31 -0.31; Zn -2.18 -0.26 1.76; O -0.18 2.42 -1.48; O -1.10 -1.70 -2.02; O 1.82 -1.96 -1.15; O 0.81 0.22 -2.89; O -0.83 0.72 2.84; O 0.52 2.61 1.55; Zn 0.77 -1.76 -2.87", "H's_wavenumbers_cm⁻¹": [1725, 872, 580], "trapped_electrons'_Kohn–Sham_level_eV": {"r²SCAN": 0.24, "HSE06": -0.16, "DD-PBE0": -0.82, "HISS": -0.51, "HSE06, relaxed": -0.38}, "formation_energy_eV": {"r²SCAN": 5.31, "HSE06": 5.03, "DD-PBE0": 4.74, "HISS": 5.15, "HSE06, relaxed": 4.98}, "of_which_the_images'_correction_in_r²SCAN_eV": 0.08, "to_add_for_a_free_energy_eV": {"for its O, against 0.2 bar of O₂": {"100 °C": -0.4}, "for its H, against 0.05 bar of H₂": {"100 °C": 0.31}, "note": "Those two gases can't be in equilibrium together. In H₂, water sets a far lower potential for O, which wasn't calculated."}}], "level_(+1/−1)_from_the_conduction_edge_eV": {"r²SCAN": 1.48, "HSE06": 1.35, "DD-PBE0": 1.04, "HISS": 1.11, "HSE06, relaxed": 1.3}, "that_level_with_the_lower_forms_one_hop_away_eV": {"r²SCAN": 1.57, "HSE06": 1.46, "DD-PBE0": 1.14, "HISS": 1.14, "HSE06, relaxed": 1.41}, "stable_charge_at_the_conduction_edge,_before_any_hop": {"r²SCAN": "+1", "HSE06": "+1", "DD-PBE0": "+1", "HISS": "+1", "HSE06, relaxed": "+1"}, "those_methods_agree_on_it": true, "formation_energy_of_this_site's_vacancy_with_no_H,_before_any_settling_elsewhere,_by_charge_eV": {"+2": {"r²SCAN": 2.5, "HSE06": 2.72, "DD-PBE0": 3.4, "HISS": 3.87, "HSE06, relaxed": 2.8}, "0": {"r²SCAN": 3.58, "HSE06": 3.37, "DD-PBE0": 3.4, "HISS": 3.78, "HSE06, relaxed": 3.36}}, "energy_of_filling_it_from_H₂,_for_each_H,_with_electrons_at_the_conduction_edge_eV": {"from charge 0 to +1": {"r²SCAN": -1.23, "HSE06": -1.04, "DD-PBE0": -0.73, "HISS": -0.86, "HSE06, relaxed": -0.98}, "from charge +2 to +1": {"r²SCAN": -0.15, "HSE06": -0.39, "DD-PBE0": -0.73, "HISS": -0.94, "HSE06, relaxed": -0.42}}, "notes": ["At charge 0, in r²SCAN, HSE06, HISS and relaxed HSE06, the highest filled level lies over the conduction edge or within 0.6 eV of it, so in a larger cell the band may take its electrons.", "At charge −1, in r²SCAN and HSE06, the highest filled level lies over the conduction edge or within 0.3 eV of it, so in a larger cell the band may take its electrons.", "At charge −1, a start whose charge was trapped further off, and so doesn't count as this defect's, lay 1.4 eV lower in the search."], "note_on_the_runs": "A run of rough relaxations has up to four, with the time of all and the steps of the longest.", "run_times": ["rough r²SCAN relaxations of a search, in our DFT code, 14 runs (162 atoms): 39 to 321 s each on 8 vCPUs (AMD EPYC, Intel Xeon).", "relaxations with a learned potential, and not DFT, 2 runs (162 atoms): 6 to 8 s each on one shared H100.", "rough r²SCAN relaxations of a search, in our DFT code, 26 runs (162 atoms): 58 to 1,373 s each on 4 vCPUs (AMD EPYC, Intel Xeon).", "r²SCAN relaxation and single point, in our DFT code, 3 runs (162 atoms): 256 to 464 s each on 8 vCPUs (AMD EPYC, Intel Xeon).", "single points in HSE06, DD-PBE0, HISS, with the search for lower states, in our DFT code, 2 runs (162 atoms): 40 to 49 s each on one H200.", "HSE06 relaxation and single point, in our DFT code, 2 runs (162 atoms): 20 to 21 s each on one H200.", "r²SCAN force constants by finite differences, in our DFT code, 3 runs (162 atoms): 160 to 302 s each on 8 vCPUs (AMD EPYC, Intel Xeon).", "single points in HSE06, DD-PBE0, HISS, with the search for lower states, in our DFT code (162 atoms): 8,081 s on 16 vCPUs (Intel Xeon).", "HSE06 relaxation and single point, in our DFT code (162 atoms): 1,344 s on 16 vCPUs (AMD EPYC).", "single points in HSE06, DD-PBE0, HISS, with the search for lower states, in our DFT code (162 atoms): 50 s on one H100.", "HSE06 relaxation and single point, in our DFT code (162 atoms): 25 s on one H100.", "the molecule O₂ in each method, in our DFT code (2 atoms): 66 s on one H200.", "the molecule H₂ in each method, in our DFT code (2 atoms): 73 s on one H200.", "r²SCAN relaxation and single point, in our DFT code (162 atoms): 11 s on one H100.", "single points in r²SCAN, HSE06, DD-PBE0, HISS, with the search for lower states, in our DFT code (162 atoms): 117 s on one H200.", "single points in HSE06, with the search for lower states, in our DFT code (162 atoms): 35 s on one H200."]}